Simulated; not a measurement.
{"formula": "Li4WO5", "space_group": "P-1", "property": "lattice thermal conductivity", "of": {"temperature_K": 600}, "method": {"name": "the phonons' Boltzmann equation with three-phonon, four-phonon and isotope scattering, and wave-like tunnelling between branches, on forces from r²SCAN", "program": "The DFT code, phono3py 4.13 and FourPhonon 1.3, with our own scripts for the force constants", "known_error": "In our tests near 300 K, some in PBEsol, crystals that were too anharmonic for this method or had imaginary modes came out at 0.3 to 4 times the measured value."}, "notes": ["The crystal is taken as perfectly ordered, and any mixing of its elements on one kind of site, as in a solid solution, would usually lower the conductivity, and greatly if their masses differ widely.", "Wavevectors q are in the reciprocal axes of the conventional cell.", "The values leave out spin–orbit coupling.", "The remaining notes are on the crystal's structure and ground state.", "In a wide-gap oxide of Ti, V, Nb, Ta, Mo or W, the gap in r²SCAN is typically 0 to 15% below the measured edge of absorption, by our tests."], "caution": "Some of these results are doubtful; see the notes after them.", "structure": {"cell": {"a": 5.059, "b": 5.094, "c": 7.703, "alpha": 108.5, "beta": 101.8, "gamma": 101.29}, "sites": [["Li", "1a", 0, 0, 0], ["Li", "1f", 0.5, 0, 0.5], ["Li", "2i", 0.0703, 0.1929, 0.6977], ["Li", "2i", 0.1945, 0.3846, 0.3893], ["Li", "2i", 0.2788, 0.5965, 0.0982], ["W", "2i", 0.3917, 0.7795, 0.7821], ["O", "2i", 0.0737, 0.6094, 0.8451], ["O", "2i", 0.1663, 0.8118, 0.5722], ["O", "2i", 0.2779, 0.0107, 0.249], ["O", "2i", 0.3684, 0.1752, 0.9583], ["O", "2i", 0.4494, 0.4313, 0.664]], "relaxed_in": "r²SCAN", "starting_structure": "a calculated one from the Open Quantum Materials Database"}, "values": {"conductivity_W_per_m_K": null}, "ground_state": {"method": "r²SCAN", "program": "dft", "energy_above_hull_meV_per_atom": 0, "magnetic_order": "none"}, "notes_on_the_results": {"notes": ["The conductivity isn't settled, since at 600 K the calculated widths of its phonons are on average 14.3% of their frequencies, and we trust this perturbation theory only up to 8%. Without four-phonon scattering, whose calculated rates are unsure once they are so high, the mean width would be 7.0%. The fitted force constants give no imaginary phonon.", "The solution itself came to 1.70 W/(m K), as a mean over directions. That and the figures below may be far off, and count as no values. In our tests, crystals that were too anharmonic mostly came out at 0.4 to 0.9 times their measured conductivities, but CuI at 4 times. The force constants were fitted to the forces in 142 randomly displaced supercells, with Born charges found by perturbation theory with r²SCAN.", "By direction, the solution came to 1.81 W/(m K) along a, 1.56 along b and 1.67 along c, and its principal values are 1.51, 1.71 and 1.89. The lowest lies 24° from b.", "The heat capacity is 4.30 MJ/(m³ K). In displacements as large as classical thermal motion's, the cubic forces are 24% of the harmonic ones. The strongest bonds set that figure, which says little of a loosely held atom. Over all the modes, most of which carry little heat, the phonons' widths are on average 14.3% of their frequencies, and would be 7.0% without four-phonon scattering. Four-phonon collisions make 21% of the scattering of those that carry the heat.", "Half of the heat is carried by phonons below 61 cm⁻¹, and nine tenths below 552, in a spectrum that reaches 855. Half is carried by free paths of over 6.0 nm, in modes that hold 0.30% of the heat capacity. Half is carried by phonons that are faster than 3.5 km/s, and half by those that live longer than 1.7 ps. These medians follow whichever modes still carry the heat, so more scattering can raise them.", "By frequency, in steps of 100 cm⁻¹ from zero, the shares of the heat are 72, 8, 3, 3, 4, 2, 3 and 4%, with 1% above 800. By branch, counted from the lowest at each wavevector, the first 6 carry 13, 35, 21, 9, 1 and 0%, and the other 54 together 21%.", "These are the 8 modes with the largest shares of the heat on this mesh of 405 wavevectors, each with its number of equivalent wavevectors, its frequency, speed and lifetime, and their joint share: branch 2 at q = (0, 1/9, 0), ×2, 33 cm⁻¹, 4.1 km/s, 17 ps, 7.1%; branch 2 at q = (1/9, 0, 0), ×2, 30 cm⁻¹, 3.9 km/s, 13 ps, 4.7%; branch 2 at q = (0, 0, 1/5), ×2, 38 cm⁻¹, 3.9 km/s, 8.2 ps, 3.5%; branch 3 at q = (1/9, 0, 0), ×2, 49 cm⁻¹, 5.9 km/s, 3.7 ps, 3.1%; branch 3 at q = (0, 1/9, 0), ×2, 44 cm⁻¹, 5.4 km/s, 3.4 ps, 2.5%; branch 2 at q = (1/9, −1/9, 0), ×2, 36 cm⁻¹, 4.1 km/s, 5.9 ps, 2.4%; branch 2 at q = (0, 1/9, −1/5), ×2, 37 cm⁻¹, 4.1 km/s, 5.0 ps, 2.4%; branch 3 at q = (1/9, −1/9, 0), ×2, 52 cm⁻¹, 5.6 km/s, 3.0 ps, 2.3%. The modes nearest Γ also stand for the longer waves that the mesh misses, so their shares, and those of the lowest frequencies, depend on the mesh. The four-phonon rates are sampled at random, so the lifetime and share of a mode that is scattered mostly that way can be far off.", "It would be 17% higher without four-phonon scattering, the same with one isotope of each element, and the same by relaxation times. Tunnelling between modes gives 53% of it, or 0.91 W/(m K), which is left out of the shares of the heat above. Our own correction for the longest sound waves, which phono3py's mesh samples poorly, gives 9% of the conductivity. In grains of 100 nm, whose walls scatter every phonon, it is 1.60 W/(m K), or 94% as much. That includes 0.91 W/(m K) of tunnelling, which was calculated again with the walls' scattering added to the modes' widths. Of the heat in those grains, tunnelling aside, half is carried below 67 cm⁻¹ and nine tenths below 602, and the lowest three branches carry 65%. With tunnelling, the conductivity within such a grain is 1.72 W/(m K) along a, 1.45 along b and 1.60 along c. Tunnelling isn't calculated again for the mean values without four-phonon scattering and with one isotope of each element, but is held at 0.91 W/(m K).", "By the fitted force constants, the lowest optical mode at Γ is 71 cm⁻¹, with 84% of its kinetic energy on W and 10% on O; and the lowest mode of the waves that double the cell, at q = (0, 0, 1/2), is 51 cm⁻¹, with 75% of its kinetic energy on W and 16% on O. A mode can be low because its atoms are heavy, so these shares needn't show which atom is held most loosely.", "At 600 K its phonons are strongly damped. Heat then also shifts their frequencies, which is left out, and can change the value by a third or more.", "A separate calculation of its harmonic spectrum, by frozen waves, found no imaginary mode at its own wavevectors.", "The remaining notes are on the crystal's structure and ground state.", "Learned potentials relaxed some other structures of this formula and put them higher, and DFT didn't calculate them, so one may still be lower."]}, "run_times": {"this_property": ["Drawing of randomly displaced supercells: 5 s on 4 vCPUs (Intel Xeon).", "r²SCAN single point, 118 runs: from 7 s (60 atoms, 9 k-points) to 24 s (100 atoms, 12 k-points) on 16 vCPUs, summing to 24 min.", "r²SCAN single point, 28 runs: from 9 s (60 atoms, 4 k-points) to 30 s (60 atoms, 2×2×2 k-mesh) on 4 vCPUs (AMD EPYC), summing to 7.5 min.", "r²SCAN DFPT permittivity and Born charges with their ground state (20 atoms, 72 k-points, further k-points of its own for the field's response): 15 s on 16 vCPUs (AMD EPYC).", "phono3py and FourPhonon, phonon Boltzmann transport with three-phonon scattering and randomly sampled four-phonon processes, after a fit of force constants to given forces (20 atoms, 405 three-phonon q-points): 20 min on 16 vCPUs (AMD EPYC).", "Together these used 12 vCPU-hours."]}}